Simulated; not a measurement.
{"formula": "AlSbO3", "space_group": "P2_12_12_1", "property": "spontaneous polarisation and its reversal", "method": {"name": "the symmetry of the structure as r²SCAN+rVV10 relaxed it, within 0.03 Å", "program": "dft", "known_error": "A shallow polar well can be lost in this method, as that of SbSI, a real ferroelectric, was in our tests."}, "notes": ["The values leave out spin–orbit coupling.", "The remaining notes are on the crystal's structure and ground state.", "The gap in r²SCAN+rVV10 is typically 20 to 30% too narrow, by our tests."], "caution": "The crystal's structure or ground state is in some doubt; see the notes after the results.", "values": {"spontaneous_polarisation_μC_per_cm2": 0}, "structure": {"cell": {"a": 5.025, "b": 5.39, "c": 11.162}, "sites": [["Al", "4a", 0.2439, 0.0819, 0.4885], ["Sb", "4a", 0.2455, 0.4346, 0.191], ["O", "4a", 0.0943, 0.6511, 0.0495], ["O", "4a", 0.1058, 0.9606, 0.8482], ["O", "4a", 0.234, 0.1518, 0.0906]], "relaxed_in": "r²SCAN+rVV10", "starting_structure": "a calculated one from the Materials Project"}, "ground_state": {"method": "r²SCAN+rVV10", "program": "dft", "energy_above_hull_meV_per_atom": 117, "magnetic_order": "none"}, "notes_on_the_results": {"notes": ["The polar starting structure relaxes into one that isn't polar, and so has nothing to reverse.", "The remaining notes are on the crystal's structure and ground state.", "The crystal's relaxation began in space group P2_1 with 20 atoms in the primitive cell, and ended within 0.03 Å of the higher symmetry of space group P2_12_12_1.", "Another structure of this formula, one from Alexandria in space group R-3, lies 116 meV per atom below the crystal."]}}